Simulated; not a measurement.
{"conductor": "NiSi (MnP type)", "space_group": "Pnma", "boundary": "(101) twin boundary", "disorientation_deg": 85, "guest": "Ru in place of Ni", "series": ["The resistance that guests add to the (101) twin boundary of NiSi (MnP type)", "The resistance that Ru adds to conductors' grain boundaries"], "method": "Landauer transmission at zero bias between two semi-infinite perfect crystals, from plane-wave PAW DFT in our DFT code, in r²SCAN, PBEsol and LAK (the meta-GGA of Lebeda, Aschebrock and Kümmel), all on one structure. The junction's potential comes from a slab of 212 atoms, with about 15 Å or more of each crystal, k-points that span 38 Å or more, a Gaussian smearing of 0.1 eV and no search for lower electronic states. Each crystal's potential comes from a bulk run of its own. The plane waves fade out smoothly around 480 eV in r²SCAN, 360 eV in PBEsol and 570 eV in LAK. The conductance per area, G, is averaged over the electrons' energies at 300 K, with the atoms at rest, and is summed over 442 inequivalent k-points in r²SCAN, which the program refined. With G₁ and G₂ the perfect crystals' ballistic conductances, the specific resistance is 1/G − (1/G₁ + 1/G₂)/2, a formula that takes the arriving electrons' directions to be randomised. 1 fΩ m² is 10⁻¹⁵ Ω m². Those sizes and methods are of the cell with 1.98 guests per nm². The clean boundary has the same cutoffs, in its own repeat.", "structure_found_by": "The clean boundary is flat, ordered and at 0 K. 978 trials on interatomic potentials, ranked by the learned potential PET-MAD, proposed its forms, at the crystal's own composition. r²SCAN relaxed the best in a periodic bicrystal, whose boundaries are about 13 Å apart, and this is the lowest that ended soundly, or the simplest that ties with it. It was then set between two perfect crystals at r²SCAN's lattice, which were held at the offset of that bicrystal's grains, and r²SCAN relaxed the 20 Å between them again, in a slab with about 7 Å or more of each. At 0.99 guests per nm², a learned potential proposed the guest's sites, r²SCAN relaxed 6 of them, and the lowest sound one was taken. Each denser cell starts from that site in a smaller repeat, with no new search, so it needn't be the lowest form at its coverage, and whether it would form wasn't calculated. Every cell was relaxed as a bicrystal with guests at one of its two boundaries, whose grains could part and slide, and then between perfect crystals as the clean one was. The guests are an ordered array, and not a random one. The dilute guest had no moment over 0.1 μB, so no cell has spin.", "tests": "On 15 ordered grain boundaries in 11 conductors, 25 Å of each crystal in the slab changed the resistance by at most 0.5%. Relaxing a region about 10 Å thicker around each of those boundaries changed its resistance by at most 2%. As a second code, SIESTA with TBtrans repeated 200 of our smaller ordered boundaries in PBEsol, on the same structures and by the same formula. Of those, 95 had a guest, and 183 were drawn at random. It gave no result on 2 more. Our DFT code's whole resistance differed from SIESTA's by a median 1.3%, and by at most 20%. In seven null tests, in which the guest was the host's own atom in a shaken supercell, the resistance came within 1.5% of the clean boundary's, and our margin for a real change is twice that. Without the refined run, what the guests add in the main method moved by a median 0.2% of the clean boundary's resistance, and by at most 3%, in 51 cells of 19 cases. A null test at copper's coherent twin was then 3.6% off, so without that run the margin is 7% at a boundary that reflects under a tenth.", "lab_check": "We found no usable measurement of what a known amount of an impurity adds to a boundary's resistance. On elemental metals' clean boundaries this method missed its lab check, as in earlier studies, since real polycrystals resisted up to several times as much.", "doubts": ["Some of these results are doubtful; see the notes after them."], "the_dilute_site": {"about": "In r²SCAN, PBEsol and RPBE, on r²SCAN's structures, scaled to each method's lattice, at a fixed length and at 0 K. A negative energy favours the boundary over the guest's lowest such site in the bulk. In 20 tests, twice the area moved such an energy by about 0.04 eV on average (3 to 6% of the mean size), and by 0.2 eV at most. The lab check above isn't of these energies.", "sort": "in place of Ni", "distance_from_the_boundary's_plane_A": 1.67, "segregation_energy_eV": {"r²SCAN": 0.12, "PBEsol": 0.11, "RPBE": 0.11}}, "by_coverage": [{"guests_per_nm2": 0.99, "guests'_spacing_along_their_rows_and_between_those_A": [10.1, 10.0], "doubts": ["Some of these results are doubtful; see the notes after them."], "results": {"r²SCAN": {"specific_resistance_fOhm_m2": 2.06, "conductance_per_fOhm_m2": 0.2728, "perfect_crystal's_ballistic_conductance_per_fOhm_m2": 0.624, "percent_of_channels_reflected": 56.3, "program's_estimate_of_the_k_sum's_error_in_the_conductance_percent": 0.8}, "PBEsol": {"specific_resistance_fOhm_m2": 1.97, "conductance_per_fOhm_m2": 0.2814, "perfect_crystal's_ballistic_conductance_per_fOhm_m2": 0.632, "percent_of_channels_reflected": 55.5, "program's_estimate_of_the_k_sum's_error_in_the_conductance_percent": 0.8}, "LAK": {"specific_resistance_fOhm_m2": 2.17, "conductance_per_fOhm_m2": 0.2641, "perfect_crystal's_ballistic_conductance_per_fOhm_m2": 0.618, "percent_of_channels_reflected": 57.3, "program's_estimate_of_the_k_sum's_error_in_the_conductance_percent": 0.9}}, "clean_boundary's_specific_resistance_fOhm_m2": {"r²SCAN": 1.67, "PBEsol": 1.61, "LAK": 1.75}, "added_resistance_fOhm_m2": {"r²SCAN": 0.39, "PBEsol": 0.37, "LAK": 0.42}, "added_as_percent_of_the_clean": {"r²SCAN": 23, "PBEsol": 23, "LAK": 24}, "agreement": "All 3 methods with a value have it raise the resistance, by 23% to 24%.", "in_r²SCAN": {"guest's_neighbours_within_1.25_times_its_shortest_bonds_A": {"Si": [2.31, 2.35, 2.37, 2.39, 2.4, 2.4], "Ni": [2.66, 2.72, 2.73]}, "widening_over_the_clean_boundary_A": 0.03, "grains'_slide_from_the_start_A": 0.02, "largest_change_in_a_distance_under_3.5_A_from_the_start_A": 0.02, "guest's_Bader_charge_e": -1.14}, "notes_on_the_results": {"doubts": ["In r²SCAN and PBEsol and LAK this cell or the clean one lacks the second, refined self-consistent run, so their difference is less sure."]}}, {"guests_per_nm2": 1.98, "guests'_spacing_along_their_rows_and_between_those_A": [6.7, 7.6], "doubts": ["Some of these results are doubtful; see the notes after them."], "results": {"r²SCAN": {"specific_resistance_fOhm_m2": 2.59, "conductance_per_fOhm_m2": 0.2384, "perfect_crystal's_ballistic_conductance_per_fOhm_m2": 0.625, "percent_of_channels_reflected": 61.9, "program's_estimate_of_the_k_sum's_error_in_the_conductance_percent": 0.8}, "PBEsol": {"specific_resistance_fOhm_m2": 2.44, "conductance_per_fOhm_m2": 0.2485, "perfect_crystal's_ballistic_conductance_per_fOhm_m2": 0.633, "percent_of_channels_reflected": 60.7, "program's_estimate_of_the_k_sum's_error_in_the_conductance_percent": 0.8}, "LAK": {"specific_resistance_fOhm_m2": 2.77, "conductance_per_fOhm_m2": 0.2283, "perfect_crystal's_ballistic_conductance_per_fOhm_m2": 0.619, "percent_of_channels_reflected": 63.1, "program's_estimate_of_the_k_sum's_error_in_the_conductance_percent": 0.7}}, "clean_boundary's_specific_resistance_fOhm_m2": {"r²SCAN": 1.67, "PBEsol": 1.61, "LAK": 1.75}, "added_resistance_fOhm_m2": {"r²SCAN": 0.92, "PBEsol": 0.84, "LAK": 1.01}, "added_as_percent_of_the_clean": {"r²SCAN": 55, "PBEsol": 52, "LAK": 58}, "agreement": "All 3 methods with a value have it raise the resistance, by 52% to 58%.", "in_r²SCAN": {"guest's_neighbours_within_1.25_times_its_shortest_bonds_A": {"Si": [2.31, 2.35, 2.37, 2.4, 2.4, 2.4], "Ni": [2.66, 2.72, 2.73]}, "widening_over_the_clean_boundary_A": 0.07, "grains'_slide_from_the_start_A": 0.07, "largest_change_in_a_distance_under_3.5_A_from_the_start_A": 0.07, "guest's_Bader_charge_e": -1.13}, "notes_on_the_results": {"doubts": ["In r²SCAN and PBEsol and LAK this cell or the clean one lacks the second, refined self-consistent run, so their difference is less sure."]}}], "the_boundary": {"about": "In r²SCAN, for the clean boundary in the periodic bicrystal. A bond joins unlike atoms within 2.94 Å. An atom is disturbed if its neighbours lie, as a root mean square, over a tenth of the shortest bond from their places in either grain.", "lattice_constants_A": [5.111, 3.345, 5.569], "energy_J_m2": 0.573, "excess_volume_A3_per_A2": 0.15, "repeat's_area_A2": 50.6, "the_boundary's_plane_is": "a glide plane", "disturbed_atoms_per_nm2": 39.6, "net_bonds_missing_per_nm2": 7.9, "shortest_distances_A": {"bicrystal": {"Ni–Ni": 2.54, "Ni–Si": 2.23, "Si–Si": 2.62}, "bulk": {"Ni–Ni": 2.64, "Ni–Si": 2.26, "Si–Si": 2.65}}}, "structure_at_1.98_guests_per_nm2": {"guest's_place_among_the_atoms_between_counted_from_0": 37, "repeat_in_the_plane_A": [[6.6893, 0.0, 0.0], [0.0, 7.5588, 0.0]], "lower_crystal": {"fills_the_heights_below_A": 3.57, "vectors_A": [[3.3447, 0.0, 0.0], [0.0, 7.5588, 0.0], [0.0, -3.4559, 3.7655]], "atoms_A": [["Ni", -0.84, 4.368, 5.519], ["Ni", 0.832, 0.642, 5.462], ["Ni", 0.832, -0.584, 7.805], ["Ni", -0.84, 3.142, 7.862], ["Si", -0.84, 1.293, 3.884], ["Si", 0.832, 2.852, 6.303], ["Si", 0.832, 2.491, 9.44], ["Si", -0.84, 0.932, 7.021]]}, "atoms_between_A": [["Si", 5.851, 1.293, 3.886], ["Si", 2.504, 1.293, 3.889], ["Ni", 0.832, 2.871, 4.044], ["Ni", 4.178, 2.87, 4.046], ["Ni", 5.854, 6.599, 4.097], ["Ni", 2.5, 6.599, 4.098], ["Ni", 0.83, 0.647, 5.476], ["Ni", 4.18, 0.645, 5.466], ["Ni", 5.854, 4.372, 5.522], ["Ni", 2.499, 4.365, 5.513], ["Si", 0.831, 5.956, 5.689], ["Si", 4.177, 5.942, 5.658], ["Si", 0.83, 2.859, 6.317], ["Si", 4.179, 2.856, 6.311], ["Si", 5.854, 0.934, 7.045], ["Si", 2.502, 0.942, 7.043], ["Si", 2.502, 5.39, 7.628], ["Si", 5.856, 5.403, 7.656], ["Ni", 4.166, 6.975, 7.763], ["Ni", 0.845, 6.977, 7.837], ["Ni", 2.512, 3.14, 7.871], ["Ni", 5.841, 3.143, 7.88], ["Ni", 4.167, 4.736, 9.181], ["Ni", 0.848, 4.791, 9.196], ["Ni", 5.861, 0.972, 9.289], ["Ni", 2.492, 0.932, 9.311], ["Si", 0.845, 2.516, 9.461], ["Si", 4.17, 2.5, 9.518], ["Si", 4.169, 6.937, 9.976], ["Si", 0.853, 7.007, 10.179], ["Si", 5.862, 5.053, 10.759], ["Si", 2.511, 5.083, 10.77], ["Ni", 0.873, 3.561, 11.442], ["Si", 2.538, 1.972, 11.534], ["Si", 5.867, 2.043, 11.554], ["Ni", 4.177, 3.607, 11.565], ["Ni", 2.709, 7.229, 11.669], ["Ru", 5.694, 7.26, 11.684], ["Ni", 2.267, 4.979, 13.028], ["Ni", 6.149, 4.933, 13.044], ["Si", 0.895, 6.922, 13.072], ["Si", 4.2, 6.173, 13.213], ["Si", 4.246, 2.488, 13.565], ["Si", 0.888, 3.129, 13.67], ["Ni", 2.308, 1.218, 13.723], ["Ni", 6.174, 1.261, 13.781], ["Ni", 2.689, 3.446, 15.08], ["Ni", 5.786, 3.445, 15.104], ["Ni", 4.236, 7.36, 15.18], ["Si", 2.557, 5.764, 15.201], ["Si", 5.91, 5.758, 15.202], ["Ni", 0.891, 7.33, 15.294], ["Si", 2.563, 1.279, 15.963], ["Si", 5.911, 1.28, 15.995], ["Si", 0.901, 3.211, 16.585], ["Si", 4.23, 3.181, 16.704], ["Si", 4.237, 6.278, 17.217], ["Si", 0.894, 6.283, 17.268], ["Ni", 5.919, 4.713, 17.407], ["Ni", 2.558, 4.717, 17.41], ["Ni", 4.23, 0.975, 17.531], ["Ni", 0.9, 1.011, 17.535], ["Ni", 5.905, 6.929, 18.839], ["Ni", 2.57, 6.93, 18.844], ["Ni", 0.894, 3.21, 18.896], ["Ni", 4.237, 3.212, 18.936], ["Si", 2.565, 1.63, 19.086], ["Si", 5.911, 1.629, 19.079], ["Si", 2.562, 4.725, 19.675], ["Si", 5.913, 4.724, 19.672], ["Si", 0.891, 6.653, 20.401], ["Si", 4.24, 6.647, 20.404], ["Si", 0.892, 2.186, 21.042], ["Si", 4.238, 2.181, 21.055], ["Ni", 5.91, 0.602, 21.2], ["Ni", 2.565, 0.6, 21.201], ["Ni", 0.892, 4.441, 21.244], ["Ni", 4.239, 4.439, 21.249], ["Ni", 5.912, 2.834, 22.622], ["Ni", 2.563, 2.834, 22.621], ["Ni", 0.893, 6.663, 22.672], ["Ni", 4.238, 6.662, 22.671], ["Si", 5.91, 5.086, 22.833], ["Si", 2.565, 5.086, 22.832]], "upper_crystal": {"fills_the_heights_above_A": 23.149, "vectors_A": [[-3.3447, 0.0, 0.0], [0.0, -7.5588, 0.0], [0.0, 3.4559, 3.7655]], "atoms_A": [["Ni", 7.582, 3.209, 18.914], ["Ni", 5.91, 6.935, 18.856], ["Ni", 5.91, 8.162, 21.199], ["Ni", 7.582, 4.436, 21.257], ["Si", 7.582, 6.285, 17.278], ["Si", 5.91, 4.726, 19.697], ["Si", 5.91, 5.086, 22.835], ["Si", 7.582, 6.645, 20.416]]}}, "notes_on_the_results": {"doubts": ["Few or none of the search's random starts led straight to this form, so a lower one may well exist.", "In r²SCAN the guest hardly binds to this boundary, if at all, so it wouldn't gather there. Its site lies 1.7 Å from the plane."]}, "run_times": ["r²SCAN relaxation between two leads, in our DFT code (148 atoms): 13 s on one H200.", "r²SCAN relaxation of a bicrystal and its third vector, in our DFT code, 4 runs (112 to 224 atoms): 32 to 273 s each on 32 vCPUs (AMD EPYC, AMD EPYC 9755, Intel Xeon).", "r²SCAN relaxation between two leads, in our DFT code, 2 runs (148 to 296 atoms): 233 to 529 s each on 32 vCPUs (AMD EPYC 9755, Intel Xeon).", "r²SCAN transmission in our DFT code (424 atoms): 759 s on one H100.", "PBEsol transmission in our DFT code (424 atoms): 571 s on one H100.", "LAK transmission in our DFT code (424 atoms): 853 s on one H100.", "r²SCAN transmission in our DFT code, 2 runs (212 atoms): 2,323 to 3,014 s each on 32 vCPUs (AMD EPYC, Intel Xeon).", "PBEsol transmission in our DFT code, 2 runs (212 atoms): 1,422 to 3,132 s each on 32 vCPUs (AMD EPYC, AMD EPYC 9755).", "LAK transmission in our DFT code, 2 runs (212 atoms): 4,368 to 5,371 s each on 32 vCPUs (AMD EPYC 9755)."]}